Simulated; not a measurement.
{"formula": "HgZnTe2", "space_group": "P-4m2", "property": "second-order optical susceptibility", "method": {"name": "r²SCAN perturbation theory to third order, for the electrons at low frequency with the ions held, on the structure from r²SCAN+rVV10", "program": "The DFT code, with our own scripts for the figures over directions", "known_error": "The error of these figures isn't known, since our tests against measurement counted no such run."}, "notes": ["The response has local fields but no excitons, and keeps r²SCAN's own gap, which is about 0.5 eV on its k-mesh, though a mesh can miss the band edges.", "A direction in square brackets is a lattice vector's.", "If spin–orbit coupling, which this response leaves out, makes the real gap narrower than r²SCAN's is without it, the electrons' response is probably larger, and if it closes or inverts the gap these values don't hold.", "The remaining notes are on the crystal's structure and ground state.", "The ground state's two gaps alone don't show whether spin–orbit coupling has inverted the bands.", "Without spin–orbit coupling, a narrow gap in r²SCAN+rVV10 of a compound of Sb, Te, Hg or Tl can be too wide as well as too narrow.", "With spin–orbit coupling a gap in r²SCAN+rVV10 is usually too narrow, unless the bands are inverted, so it needn't be nearer the real one than the gap without."], "caution": "Some of these results are doubtful; see the notes after them.", "structure": {"cell": {"a": 4.439, "c": 6.341}, "sites": [["Hg", "1a", 0, 0, 0], ["Zn", "1c", 0.5, 0.5, 0.5], ["Te", "2g", 0, 0.5, 0.2717]], "relaxed_in": "r²SCAN+rVV10", "starting_structure": "a calculated one from the Materials Project"}, "values": {"powder_d_pm_per_V": null, "largest_d_with_pump_and_harmonic_polarised_alike_pm_per_V": null}, "ground_state": {"method": "r²SCAN+rVV10", "program": "dft", "energy_above_hull_meV_per_atom": 11, "magnetic_order": "none"}, "notes_on_the_results": {"notes": ["This run failed a check, so its figures are only in these notes, as calculated, and aren't given as values. In r²SCAN+rVV10 the least direct gap is only 0.51 eV, under our limit of 0.7 eV, below which a response of third order depends strongly on the gap, and may not be converged.", "d = χ⁽²⁾/2 in pm/V, with x, y and z along a, b and c: d₃₁ = −205, and symmetry gives the rest.", "Kurtz and Perry's root mean square over orientations, as for a powder, is 173 pm/V. With the pump and its harmonic polarised alike, d reaches 236 pm/V, along [201].", "The electrons' refractive index at low frequency is 3.242 for light polarised across c and 3.208 along it. Miller's ratio, the powder's d over the cube of the mean susceptibility of 9.44, is 0.206 pm/V.", "The remaining notes are on the crystal's structure and ground state.", "Another structure of this formula, one built by analogy in space group I-42d, lies 8 meV per atom below the crystal."]}, "run_times": {"this_property": ["r²SCAN DFPT Raman tensors and χ⁽²⁾ with their ground state (4 atoms, 100 k-points, 968-point k-mesh for the density and further k-points of its own for the field's response): 6.5 min on 16 vCPUs (AMD EPYC)."]}}